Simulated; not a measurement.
{"formula": "K3AgF7", "space_group": "Cm", "property": "magnetic ordering temperature, exchange couplings and magnons", "method": {"name": "r²SCAN fit to collinear orders' energies, with a classical Monte Carlo", "program": "The DFT code and UppASD 6.0.2", "known_error": "Our tests had too few crystals with such spins to give its error."}, "notes": ["These values belong to the calculated collinear order, which may well not be the real one, and another order would have others.", "The couplings are from the energies of collinear orders, with the relaxed crystal held. 10 runs were made, in cells of up to 22 atoms. The k-meshes have 48 to 64 points.", "The model leaves out anisotropy, which can hold a collinear order against a small gain.", "The Curie–Weiss temperature is much rougher than an ordering temperature, and can have the wrong sign where couplings compete.", "A coupling's neighbours are the number of such pairs that an atom of its first site has, on average.", "With the same couplings, quantum spins S would have mean-field and Curie–Weiss temperatures (S + 1)/S times as large as these classical ones.", "The remaining notes are on the crystal's structure and ground state.", "r²SCAN can choose the wrong magnetic order, or give one to a crystal that really has none."], "caution": "Some of these results are doubtful; see the notes after them.", "structure": {"cell": {"a": 7.235, "b": 7.674, "c": 7.046, "beta": 108.97}, "sites": [["K", "2a", 0, 0, 0], ["K", "4b", 0.1108, 0.2631, 0.549], ["Ag", "2a", 0.4976, 0, 0.0626], ["F", "2a", 0.3763, 0, 0.3029], ["F", "2a", 0.6071, 0, 0.8208], ["F", "2a", 0.9078, 0, 0.6146], ["F", "4b", 0.1755, 0.3208, 0.2029], ["F", "4b", 0.3177, 0.1765, 0.9188]], "relaxed_in": "r²SCAN", "starting_structure": "a calculated one from the Alexandria database"}, "values": {"curie_temperature_K": null, "mean_field_temperature_K": null, "curie_weiss_temperature_K": 0.11, "model_keeps_the_order": false, "magnon_bandwidth_meV": null, "mean_spins_with_what_they_induce_μB": {"Ag": 1.0}, "chief_couplings": [{"pair": "Ag–Ag", "distance_Å": 5.27, "neighbours": 4, "J_meV": -0.02}, {"pair": "Ag–Ag", "distance_Å": 7.05, "neighbours": 2, "J_meV": 0.05}, {"pair": "Ag–Ag", "distance_Å": 7.24, "neighbours": 2, "J_meV": 0.0}, {"pair": "Ag–Ag", "distance_Å": 7.8, "neighbours": 4, "J_meV": 0.0}, {"pair": "Ag–Ag", "distance_Å": 8.3, "neighbours": 2, "J_meV": 0.0}]}, "ground_state": {"method": "r²SCAN", "program": "dft", "energy_above_hull_meV_per_atom": 43, "magnetic_order": "ferromagnetic", "kind_of_order_is_decided_in_this_method": false}, "notes_on_the_results": {"notes": ["They are fitted to E = −Σ J e·e over pairs of unit vectors, so a positive J favours parallel spins. There are 5 couplings, out to 8.3 Å, which take in those of longer bonds. The fit has no separate term for one bond within that reach, at 7.67 Å, so its coupling is either missing or taken in by others. They have as many terms as there are energies, so nothing tests the fit. Divalent silver is like divalent copper, for which KCuF₃ came out over four times too warm, and it has hardly been tested here. One of the orders lies 0.06 meV per spin below the calculated order.", "All of one atom's couplings add up to: Ag +0.03 meV.", "Cooled in UppASD, the model ends in another collinear order, 0.06 meV per spin below this order. That gain is 82.2% of the cooled state's energy. In that state the Ag–Ag pairs at 5.27 Å that are parallel in this order have a mean cosine of −1.00, and the Ag–Ag pairs at 7.80 Å that are parallel in this order have a mean cosine of −1.00.", "In a classical Monte Carlo (UppASD) the cooled state orders at 0.38 K, against 0.61 K in mean field. Since that state isn't the collinear order that was calculated, neither of its temperatures is given as a value.", "The remaining notes are on the crystal's structure and ground state.", "The crystal's relaxation moved far from the starting structure.", "The magnetic order is undecided, since the lowest states are too close to rank with confidence.", "Without a U, the gap in r²SCAN of a compound with moments on an open d shell can be several times too narrow."]}, "run_times": {"this_property": ["r²SCAN single point, 10 runs (22 atoms, spin-polarised): from 9 s to 26 s (both of those: 48 k-points) on 16 vCPUs, summing to 2.8 min.", "UppASD, classical Heisenberg Monte Carlo temperature scan with the model's ground state (1 spin and 7 couplings per cell, supercells of some thousands of spins): 29 s on 16 vCPUs (AMD EPYC).", "Together these used 52 vCPU-minutes."]}}